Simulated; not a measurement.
{"formula": "VCoGa2", "space_group": "P4/mmm", "property": "magnetocrystalline anisotropy and orbital moments", "method": {"name": "r²SCAN with spin–orbit coupling, in the projected form, by second variation, summed by tetrahedra", "program": "dft", "known_error": "On 20 ferromagnetic metals in our tests, given their measured structures and orders, it had the measured easy direction for 16 and the anisotropy constant within a factor of two for 10, but another order can reverse its sign. r²SCAN has no unique form for spins that can tilt. On 60 random magnets with small cells, in the DFT code but with smearing, older PAW data and coarser k-meshes, the spin–orbit part in its multicollinear form, which we trust less, differed from the projected form's by a median of 21%, and had the other sign for 6. In the projected form, second variation came within 10% of self-consistent runs for 56 of the 58 of those that had both."}, "notes": ["The anisotropy is for 0 K, and includes the dipolar energy. We haven't tested the orbital moments against measurements.", "The remaining notes are on the crystal's structure and ground state.", "r²SCAN puts the magnetic metals Cr, Fe and Co too low in energy beside many of their compounds, so one that has been made can seem unstable, most of all where that element is among its competing phases.", "r²SCAN can give a metal moments that are too large, or that the real one lacks, and can choose the wrong order."], "caution": "Some of these results are doubtful; see the notes after them.", "values": {"anisotropy_constant_MJ_per_m3": 0.0047, "anisotropy_energy_meV_per_magnetic_atom": 0.0008, "hard_axis": "b", "direction_is_clear_of_the_k_point_error": false, "orbital_moments_μB": {"spins along a": {"V": -0.005, "Co": 0.035}, "spins along c": {"V": -0.006, "Co": 0.039}}}, "structure": {"cell": {"a": 2.784, "c": 6.588}, "sites": [["V", "1a", 0, 0, 0], ["Co", "1b", 0, 0, 0.5], ["Ga", "2h", 0.5, 0.5, 0.2766]], "relaxed_in": "r²SCAN", "starting_structure": "a calculated one from the Alexandria database"}, "ground_state": {"method": "r²SCAN", "program": "dft", "energy_above_hull_meV_per_atom": 113, "magnetic_order": "antiferromagnetic"}, "notes_on_the_results": {"notes": ["In the calculated order, spins are opposed in half of the Co–Co pairs at 2.78 Å and in half of the V–V pairs at 2.78 Å. The real crystal's pattern can be another.", "Spin–orbit coupling is added to the collinear state by second variation. In r²SCAN the spin moments within atomic spheres are V ±0.51, Co ±0.81 μB. The magnetic atoms are taken to be those of V and Co.", "The easiest direction comes out as a. Spins along c cost 0.0008 meV per magnetic atom more, and along b, the hardest, 0.0299. The barrier between the first two is K = 0.0047 MJ/m³, to within about 0.0054 from the k-points and how they are summed. K is too near its error, so which direction is easier isn't settled. The order has less symmetry than the crystal, and this is for the domain whose spins are reversed by the shortest step along b and kept by that along a.", "In meV per magnetic atom, the energy along c less that along a is made of −0.0012 from spin–orbit coupling in second variation with smearing, −0.0010 from removing the smearing and +0.0029 from the dipolar fields between the atoms (without a sample's shape). Half the change in each element's spin–orbit energy is V −0.0122, Co +0.0125, Ga −0.0014. That splits what two elements cause together equally between them, and would add up to the first part if second order were exact. The shares leave out what removing the smearing adds, so they are at best a rough guide to which element causes the anisotropy.", "Orbital moments are means over a site's atoms, projected on orthogonalised (Löwdin) atomic orbitals, in second variation, and positive where parallel to the atom's spin.", "The elements' parts nearly cancel, so second variation may be far off a self-consistent result.", "The dipolar part is summed over the spin density of the run without spin–orbit coupling. It leaves out each atom's field on itself, taking an atom to be all the points that lie nearest to it. With touching spheres as the atoms, it would be +0.0026 meV per magnetic atom, in place of +0.0029.", "In its projected form, r²SCAN sees the spin density only along the direction that is being tested, so a tilt of the spins away from that direction has no exchange field.", "The finest k-mesh has 3,744 points. The directions' energies are summed on it by tetrahedra, which have no smearing but converge more slowly with the k-mesh. The density, the spin and orbital moments and the elements' shares have a Gaussian smearing of 0.1 eV. The PAW data and the cutoff, of 561 eV, are the defaults of the DFT code.", "The remaining notes are on the crystal's structure and ground state.", "In its magnetic order, a distortion strains the crystal by up to 0.7%, which is averaged out in the structure that is given."]}, "run_times": {"this_property": ["r²SCAN single point (8 atoms, 468 k-points, spin-polarised): 21 s on 4 vCPUs (Intel Xeon).", "NumPy and SciPy, dipolar sum over the spin density: 3 s on 4 vCPUs (Intel Xeon).", "r²SCAN single point with force-theorem magnetic anisotropy, continued from the converged state (8 atoms, 468 k-points, 3,744-point k-mesh for the non-self-consistent bands, spin-polarised): 9.6 min on 4 vCPUs (Intel Xeon).", "Together these used 40 vCPU-minutes."]}}